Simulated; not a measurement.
{"property": "binding of a point defect to a dislocation", "host": "CdTe", "host_structure": "zinc-blende", "dislocation": "30° Shockley partial", "burgers_vector": "1/6⟨112⟩, 2.68 Å long", "line": "⟨110⟩", "glide_plane": "{111}", "core": "Te core", "form": "another bonding, which relaxed from the start 'glide set, with its core atoms paired along the line'", "defect": "In in place of Cd", "series": ["Substitutes for Cd, and its vacancy, at the 30° Shockley partial (Te core) in CdTe, by defect", "In in place of Cd at the dislocations of CdTe, by dislocation"], "definition": "The defect's energy in the perfect crystal less that at its best place found at the core, each over the same cell without it, so that a positive value means attraction. The defect is defined by the atoms added and removed, and may take any shape. The main value has the Fermi level 57% of the way up each method's own gap, which is about as near to the middle as the clean cores stay neutral in HSE06, and on each side the charge that HSE06 makes stable there, among those found. The cores' own bands keep their filling.", "cell": "A periodic cell of 576 atoms, 18.5 Å long along the line, has two straight dislocations of opposite sign, joined by a ribbon of intrinsic stacking fault. Each lies 22 Å from the nearest other, and the cell was strained to cancel its mean stress, except along the line. The two cores are chemically unlike, and can carry opposite charges, which shifts each one's electrostatic potential. One dislocation takes the defect.", "method": "Plane-wave PAW DFT in our DFT code, at 0 K, with no vibrations or spin–orbit coupling. Every run has a cutoff of 330 eV (the middle of its fade, and below the program's default for many elements), with our DFT code's larger frozen core for Cd and Te, and Gaussian smearing of 0.01 eV. r²SCAN relaxed the structures, at its own lattice. The values in HSE06 and a dielectric-dependent r²SCAN hybrid (13.3% exact exchange, which is 1/ε∞ in r²SCAN) are single points on those. Each supercell's energy follows our DFT code's search for lower electronic states, magnetic ones included. The reference is a perfect supercell of 576 atoms with the same length along the line. Forces are under 0.02 eV/Å, at the k-point (¼, ¼, ¼). Charged cells have Kumagai and Oba's correction, with r²SCAN's static permittivity (a mean of 10.7), and the two cells are aligned by the potential at the atoms farthest from the cores. A charge counts only where our own test finds its carriers bound to the defect, and not spread through the cell or along a core. A carrier that only a hybrid's own relaxation would trap is missed.", "search": "At the core the learned potential PET-MAD made 62 relaxations, from unlike sites and from random leaps. At each charge of the main search another learned potential relaxed 42 starts. DFT relaxed 22 structures: the lowest of those and some sites picked for their strain or bonding, and at other charges its own lowest and some with a bond opened. The perfect crystal was searched likewise, with 4 in DFT.", "known_errors": "This kind of calculation missed its small check against measurements. In Si, r²SCAN binds neutral O 44% and neutral B 90% more strongly than measured, and neutral Au 53% more weakly, though measurements average over sites. A weaker check of sites, mostly against images of nitride alloys, passed with 9 of 10: in eight cases in GaN, AlN and diamond (four from one experiment) r²SCAN puts the solute on the observed side of the core, as its size alone would, and in GaN it picks the dislocation that gathers more Al, but not the one that gathers more Mg. Binding energies in other hosts, and the charge levels, are unchecked. In 15 repeats, a cell with 1.8 times the atoms changed r²SCAN's binding by 0.025 eV (3%) on average, and by up to 0.08 eV (20%) for a charged dopant in GaAs. In 5, a longer line changed it by 0.016 eV (1%) on average. In 29 random cases, two searches from different seeds, one twice as wide and neither with exchanges of atoms, gave main values within 0.05 eV in 25. For a vacancy and an interstitial in SiC they differed by 0.6 and 0.7 eV (19 and 66%). In 6 cases the energy at some charge differed by over 0.1 eV, so the other charges and the levels are less sure. On 67 bindings in 14 semiconductors, r²SCAN in VASP differed by 0.024 eV (2%) on average, and at most by 0.18 eV (43%), for Cu in InP. That leaves out five in which VASP ended in another spin state, and those in which it gave no value. In 58 tests of r²SCAN, PBEsol and RPBE on small cells, these settings gave forces within 0.5% of those at 600 eV with the default cores.", "doubts": ["A charged defect's binding here includes the electrostatic potential of a charged line, which depends on the distance to the other core, and in a real crystal on its screening."], "charge": {"at_the_core": 1, "in_the_perfect_crystal": 1}, "binding_energy_eV": {"r²SCAN": 0.49, "HSE06": 0.52, "dielectric-dependent r²SCAN hybrid": 0.52}, "agreement": "All find attraction. They span 0.03 eV, or 6% of their mean size.", "by_charge": {"+3": {"r²SCAN at the core": "4 Te at 2.77–2.86 Å, 0.0 μB, but not stable while the clean core is neutral, so the core itself may hold these carriers", "r²SCAN in the perfect crystal": "not calculated"}, "+2": {"r²SCAN at the core": "4 Te at 2.77–2.86 Å, 1.0 μB, but not stable while the clean core is neutral, so the core itself may hold these carriers", "r²SCAN in the perfect crystal": "not calculated"}, "+1": {"r²SCAN at the core": "4 Te at 2.77–2.90 Å, 0.0 μB", "r²SCAN in the perfect crystal": "4 Te at 2.83 Å, 0.0 μB", "binding_eV": {"r²SCAN": 0.49, "HSE06": 0.52}}, "0": {"r²SCAN at the core": "leaves electrons in a band", "r²SCAN in the perfect crystal": "leaves electrons in a band"}, "−1": {"r²SCAN at the core": "leaves electrons in a band", "r²SCAN in the perfect crystal": "leaves electrons in a band"}}, "charge_levels": {"about": "Transitions between the charges that count, in eV above the perfect crystal's valence edge, so with no shallow, hydrogen-like ones. HSE06 has only the charges that r²SCAN makes stable in or near its gap, at the core or in the crystal. The core's are given only within the window in which the clean core stays neutral, as judged by the clean array's bands and by opening or forming a bond to trap two carriers, with like trials of one. Here it's narrowed by a deeper trap, which separate runs found by relaxing a guest's charged form without the guest.", "r²SCAN": {"crystal's_gap": 1.17, "in_the_perfect_crystal": "none found", "window": [0.55, 1.12], "at_the_core": "none found", "binding_eV_with_the_Fermi_level_at_the_window's_ends": [0.49, 0.49]}, "HSE06": {"crystal's_gap": 1.52, "in_the_perfect_crystal": "none found", "window": [0.86, 1.46], "at_the_core": "none found", "binding_eV_with_the_Fermi_level_at_the_window's_ends": [0.52, 0.52]}}, "by_place": {"about": "r²SCAN's binding at each unlike place that it relaxed, with the charge +1 there and in the perfect crystal.", "columns": ["x from the core's middle (Å)", "y", "the clean site's volume (% over the crystal's)", "nearest atoms", "binding (eV)"], "rows": [[-0.7, 0.4, -3.2, "4 Te at 2.77–2.90 Å", 0.49], [0.3, 0.5, -3.4, "4 Te at 2.77–2.90 Å", 0.48], [1.8, -3.2, -1.9, "4 Te at 2.76–2.86 Å", 0.46], [-0.6, 0.4, -3.4, "4 Te at 2.78–2.95 Å", 0.45], [-4.6, 0.6, -1.1, "4 Te at 2.76–2.87 Å", 0.44], [2.5, 4.2, 3.2, "4 Te at 2.82–2.87 Å", 0.16], [12.6, -10.8, 0.0, "4 Te at 2.83 Å", 0.0, "between the dislocations"]]}, "structures_in_r²SCAN": {"about": "Of the main states. Atoms are given in Å from the guest, with z along the line, and at the core y normal to {111}. The crystal's nearest neighbours are 2.84 Å apart. A Löwdin charge depends on its basis, and suits only a comparison of the two places.", "clean_core": {"period_ang": 9.27, "in_9.27_ang_of_line": {"rings_of_3_4_5_or_7_atoms": {"4": 1}, "atoms_without_their_four_usual_neighbours": {"Te bonded to 3 Cd": 2}}, "shortest_and_longest_bonds_ang": {"Cd–Te": [2.76, 2.94]}, "least_and_greatest_bond_angle_deg": [84, 134]}, "at_the_core": {"ang_from_the_core's_middle": 0.9, "side": "level with its middle", "clean_site's_Voronoi_volume_percent_over_the_crystal's": -3.2, "clean_site's_neighbours": {"Te": 4}, "electron's_potential_energy_at_the_clean_site_over_the_far_atoms'_eV": 0.51, "nearest_atoms": "4 Te at 2.77–2.90 Å", "ang_off_its_site": 0.09, "host_atoms_that_moved_over_0.3_bonds": 0, "Lowdin_charge_e": 0.18, "moment_added_to_the_cell_muB": 0.0, "charge_correction_eV": 0.06, "atoms": ["In 0.00 0.00 0.00", "Te -1.29 -0.83 2.30", "Te 2.36 -0.87 -1.30", "Te 0.47 2.83 0.39", "Te -1.37 -0.77 -2.44", "Cd 1.01 0.03 -3.85", "Te 2.33 -0.88 3.21", "Cd -1.46 -3.62 1.91", "Cd -0.88 3.86 -1.96", "Cd -3.92 0.13 2.13", "Cd 2.50 -3.69 -0.79", "Te -0.14 -4.63 -0.41", "Cd -0.85 3.69 2.80", "Cd -4.03 0.23 -2.47", "Cd -1.41 -3.63 -2.71", "Cd 3.26 3.74 0.70", "Te 0.57 2.88 -4.17"]}, "in_the_perfect_crystal": {"nearest_atoms": "4 Te at 2.83 Å", "ang_off_its_site": 0.0, "host_atoms_that_moved_over_0.3_bonds": 0, "Lowdin_charge_e": 0.19, "moment_added_to_the_cell_muB": 0.0, "charge_correction_eV": 0.06, "atoms": ["In 0.00 0.00 0.00", "Te -2.67 -0.94 0.00", "Te 0.00 2.83 0.00", "Te 1.33 -0.94 2.31", "Te 1.33 -0.94 -2.31", "Cd 4.06 0.02 -2.30", "Cd -1.36 3.79 -2.37", "Cd 1.33 -3.84 -2.30", "Cd 4.06 0.02 2.30", "Cd -4.03 0.02 2.37", "Cd -2.66 -3.84 0.00", "Cd 2.73 3.79 0.00", "Cd 1.33 -3.84 2.30", "Cd -4.03 0.02 -2.37", "Cd -1.36 3.79 2.37", "Cd -0.03 0.02 -4.67", "Cd -0.03 0.02 4.67"]}}, "run_times": ["r²SCAN relaxation of the host alone in the dipole's cell, with a search for lower electronic states, in our DFT code (576 atoms): 81 s on one H200.", "a search of a defect's sites and shapes, with the learned potential PET-MAD, 2 runs (576 atoms): 123 to 259 s each on 16 vCPUs (AMD EPYC, Intel Xeon).", "r²SCAN relaxation of the defect in the dipole's cell, with a search for lower electronic states, in our DFT code, 22 runs (576 atoms): 69 to 400 s each on one H100.", "relaxations with a learned potential, and not DFT, 8 runs (576 atoms): 3 to 7 s each on one shared H100.", "r²SCAN relaxation of the host after the guest has left, in the dipole's cell, with a search for lower electronic states, in our DFT code, 2 runs (576 atoms): 88 to 116 s each on one H100.", "HSE06 single point of the defect in the dipole's cell, with a search for lower electronic states, in our DFT code, 3 runs (576 atoms): 180 to 188 s each on one H100.", "HSE06 single point of the host alone in the dipole's cell, with a search for lower electronic states, in our DFT code (576 atoms): 143 s on one H200.", "r²SCAN relaxation of carriers that the clean core traps, in the dipole's cell, with a search for lower electronic states, in our DFT code, 7 runs (576 atoms): 87 to 180 s each on one H100.", "HSE06 single point of carriers that the clean core traps, in the dipole's cell, with a search for lower electronic states, in our DFT code, 3 runs (576 atoms): 159 to 165 s each on one H100.", "dielectric-dependent r²SCAN hybrid single point of the defect in the dipole's cell, with a search for lower electronic states, in our DFT code (576 atoms): 260 s on one H100.", "dielectric-dependent r²SCAN hybrid single point of the host alone in the dipole's cell, with a search for lower electronic states, in our DFT code (576 atoms): 204 s on one H200.", "r²SCAN relaxation of the host alone in the perfect supercell, with a search for lower electronic states, in our DFT code (576 atoms): 61 s on one H100.", "r²SCAN relaxation of the defect in the perfect supercell, with a search for lower electronic states, in our DFT code, 4 runs (576 atoms): 66 to 104 s each on one H100.", "HSE06 single point of the defect in the perfect supercell, with a search for lower electronic states, in our DFT code (576 atoms): 178 s on one H100.", "HSE06 single point of the host alone in the perfect supercell, with a search for lower electronic states, in our DFT code (576 atoms): 135 s on one H200.", "dielectric-dependent r²SCAN hybrid single point of the defect in the perfect supercell, with a search for lower electronic states, in our DFT code (576 atoms): 246 s on one H100.", "dielectric-dependent r²SCAN hybrid single point of the host alone in the perfect supercell, with a search for lower electronic states, in our DFT code (576 atoms): 201 s on one H200."]}